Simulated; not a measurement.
{"formula": "In2Se", "space_group": "I4_1/amd", "property": "plasma frequency and Fermi velocity", "method": {"name": "r²SCAN+rVV10", "program": "The DFT code and BoltzTraP2 26.3.1", "known_error": "In our tests on 28 metals, its plasma frequencies missed the measured ones by 13% in the median and were mostly too high, most of all in the magnets Fe and FeSn, at 1.7 and 2.6 times the measured."}, "notes": ["BoltzTraP2 interpolated the bands from 330 irreducible k-points. The sums over the Fermi surface are at 300 K, without spin–orbit coupling. The plasma frequency is Drude's, unscreened. All electrons are taken to have one mean free path λ, which isn't calculated. Correlations that make electrons heavier are left out."], "caution": "The crystal's structure or ground state is in some doubt; see the notes after the results.", "structure": {"origin_choice": 2, "cell": {"a": 5.745, "c": 8.971}, "sites": [["In", "8e", 0, 0.25, 0.1969], ["Se", "4a", 0, 0.75, 0.125]], "relaxed_in": "r²SCAN+rVV10", "starting_structure": "a calculated one from the Alexandria database"}, "values": {"plasma_frequency_eV": 2.98, "rms_fermi_velocity_1e5_m_per_s": 5.85, "resistivity_times_mean_free_path_1e-16_ohm_m2": 39.8, "lowest_plasma_frequency_eV": 2.84, "highest_plasma_frequency_eV": 3.24, "resistivity_times_mean_free_path_along_best_axis_1e-16_ohm_m2": 37.5, "resistivity_times_mean_free_path_along_worst_axis_1e-16_ohm_m2": 45.2}, "ground_state": {"method": "r²SCAN+rVV10", "program": "dft", "energy_above_hull_meV_per_atom": 59, "magnetic_order": "none"}, "notes_on_the_results": {"notes": ["The plasma frequency is 2.84 eV in the ab plane and 3.24 along c, with a root mean square of 2.98. On their own k-mesh, these sums have 0.24 states per eV and atom at the Fermi level.", "The resistivity times λ is 37.5 × 10⁻¹⁶ Ω m² in the ab plane and 45.2 along c, with a harmonic mean of 39.8.", "The remaining notes are on the crystal's structure and ground state.", "The crystal's relaxation moved far from the starting structure.", "The crystal's relaxation began in space group Pnma with 12 atoms in the primitive cell, and ended within 0.03 Å of the higher symmetry of space group I4_1/amd.", "Another structure of this formula, one from Alexandria in space group P-3m1, lies 10 meV per atom below the crystal."]}, "run_times": {"this_property": ["r²SCAN+rVV10 single point with band energies (6 atoms, 7×7×7 k-mesh, bands at 59 k-points): 19 s on 4 vCPUs (Intel Xeon).", "r²SCAN+rVV10 single point with band energies, 4 runs (6 atoms, 7×7×7 k-mesh): from 4 s (bands at 153 k-points) to 12 s (bands at 320 k-points) on 16 vCPUs (AMD EPYC), summing to 32 s.", "BoltzTraP2, band interpolation and Boltzmann transport, 3 runs (6 atoms, 4 bands): from 9 s (330 irreducible k-points) to 10 s (153 irreducible k-points) on 4 vCPUs (Intel Xeon), summing to 29 s.", "Together these used 12 vCPU-minutes."]}}